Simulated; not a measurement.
{"formula": "V3Ga2Al", "space_group": "Cmmm", "property": "magnetic ordering temperature, exchange couplings and magnons", "method": {"name": "r²SCAN linear response, with a classical Monte Carlo", "program": "The DFT code and UppASD 6.0.2"}, "notes": ["The spins are turned slightly, with all the electrons free to relax, and the energy is mapped on E = −Σ J e·e over pairs of unit vectors, so a positive J favours parallel spins.", "The Curie–Weiss temperature is much rougher than an ordering temperature, and can have the wrong sign where couplings compete.", "A coupling's neighbours are the number of such pairs that an atom of its first site has, on average.", "An element's sites are numbered as they come in the structure.", "The remaining notes are on the crystal's structure and ground state.", "r²SCAN can give a metal moments that are too large, or that the real one lacks, and can choose the wrong order.", "r²SCAN's large moments on V made several metals' volumes over 5% too large in our tests."], "caution": "Some of these results are doubtful; see the notes after them.", "values": {"neel_temperature_K": 1450, "mean_field_temperature_K": 1960, "curie_weiss_temperature_K": -1670, "model_keeps_the_order": true, "magnon_bandwidth_meV": 654, "fastest_magnon_speed_km_per_s": 160, "mean_spins_with_what_they_induce_μB": {"V1": 1.8, "V2": 1.83}, "chief_couplings": [{"pair": "V2–V2", "distance_Å": 2.71, "neighbours": 2, "spins": "opposed", "J_meV": -104.4}, {"pair": "V2–V2", "distance_Å": 3.84, "neighbours": 2, "spins": "parallel", "J_meV": -20.2}, {"pair": "V2–V2", "distance_Å": 4.74, "neighbours": 4, "spins": "parallel", "J_meV": 12.8}, {"pair": "V2–V2", "distance_Å": 5.47, "neighbours": 4, "spins": "opposed", "J_meV": -13.5}, {"pair": "V2–V2", "distance_Å": 5.47, "neighbours": 2, "spins": "parallel", "J_meV": 8.3}, {"pair": "V1–V2", "distance_Å": 2.74, "neighbours": 4, "spins": "opposed", "J_meV": -96.9}, {"pair": "V1–V2", "distance_Å": 3.86, "neighbours": 2, "spins": "parallel", "J_meV": -18.6}, {"pair": "V1–V2", "distance_Å": 4.75, "neighbours": 8, "spins": "parallel", "J_meV": 14.9}, {"pair": "V1–V1", "distance_Å": 3.84, "neighbours": 2, "spins": "parallel", "J_meV": -16.8}, {"pair": "V1–V1", "distance_Å": 3.88, "neighbours": 2, "spins": "opposed", "J_meV": -0.7}]}, "structure": {"cell": {"a": 3.843, "b": 11.618, "c": 3.885}, "sites": [["V", "2a", 0, 0, 0], ["V", "4i", 0, 0.3324, 0], ["Ga", "4j", 0, 0.1656, 0.5], ["Al", "2c", 0.5, 0, 0.5]], "relaxed_in": "r²SCAN", "starting_structure": "a calculated one from the Alexandria database"}, "ground_state": {"method": "r²SCAN", "program": "dft", "energy_above_hull_meV_per_atom": null, "magnetic_order": "antiferromagnetic"}, "notes_on_the_results": {"notes": ["The state that began with all its spins parallel has lost its moments, and lies 75 meV per spin above this order in r²SCAN, which is far less than parallel spins do in the model. So its spins don't follow the model, and none of these values can be relied on.", "In this calculation it is a metal.", "All of one atom's couplings add up to: V1 +498, V2 +509 meV. In such a sum each counts as positive where it favours this order. The model fades them out between 12 and 24 Å, and each sum is of the faded ones, though the chief couplings are given whole. In the model, parallel spins lie 468 meV per spin above this order, with the structure held.", "In the model this order is stable against every small turn, so no spiral, canting or other order lies lower.", "The magnons are from linear spin-wave theory without anisotropy. The higher magnons would be broadened by the electrons' spin flips.", "The response is on a k-mesh of 756 points, with a smearing of 0.1 eV.", "A metal's distant couplings converge slowly. In our test on 142 metals of up to 16 atoms, by the force theorem, a k-mesh 1.5 times as fine, with the couplings faded out by 36 Å, changed the mean-field temperature by a median 1%. It changed those stiffnesses and magnon speeds that we would give as values by a median 3%, and one in ten by over 14%, and it reversed the order's stability against small turns in 9 of the metals.", "The remaining notes are on the crystal's structure and ground state.", "The energy above the hull isn't given, since it didn't pass our checks."]}, "run_times": {"this_property": ["r²SCAN single point (12 atoms, 96 k-points, spin-polarised, light settings): 12 s on 4 vCPUs (AMD EPYC).", "r²SCAN single point with exchange couplings (12 atoms, 756 k-points, spin-polarised): 19 min on 8 vCPUs (Intel Xeon).", "UppASD, classical Heisenberg Monte Carlo temperature scan with the model's ground state and spin waves (6 spins and 6,060 couplings per cell, supercells of some thousands of spins): 8.5 min on 4 vCPUs (Intel Xeon).", "Together these used 3.1 vCPU-hours."]}}